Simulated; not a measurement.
{"formula": "SrCa4InAl5", "space_group": "P-6m2", "property": "electric field gradients and quadrupole couplings", "method": {"name": "r²SCAN", "program": "dft", "known_error": "In our tests on 74 crystals, 83 quadrupole couplings of various elements lay typically 10% from the measured ones, and within 25% four times in five, though small ones can be far off."}, "notes": ["The gradients are for atoms at rest. Vzz is the tensor's principal value of largest size. A coupling is the size of eQVzz/h, for the isotope's tabulated quadrupole moment Q (Stone, IAEA, INDC(NDS)-0833, 2021). A site's number counts its element's sites in the structure's order.", "Spin–orbit coupling is left out, which can move the gradients at and beside In. In our tests it moved some heavy elements' by next to nothing, and Bi's in Bi₂Se₃ by over half."], "caution": "Some of these results are doubtful; see the notes after them.", "values": {"sites": {"Sr": {"Vzz_1e21_V_per_m2": -2.96, "asymmetry": 0.0, "isotope": "87Sr", "quadrupole_coupling_size_MHz": 21.8, "highest_NQR_line_MHz": 3.64}, "Ca1": {"Vzz_1e21_V_per_m2": 0.09, "asymmetry": 0.0, "isotope": "43Ca", "quadrupole_coupling_size_MHz": 0.091, "highest_NQR_line_MHz": 0.02}, "Ca2": {"Vzz_1e21_V_per_m2": 0.05, "asymmetry": 0.0, "isotope": "43Ca", "quadrupole_coupling_size_MHz": 0.053, "highest_NQR_line_MHz": 0.011}, "In": {"Vzz_1e21_V_per_m2": 5.44, "asymmetry": 0.0, "isotope": "115In", "quadrupole_coupling_size_MHz": 102, "highest_NQR_line_MHz": 16.9}, "Al1": {"Vzz_1e21_V_per_m2": -0.83, "asymmetry": 0.0, "Vzz_axis": "along c", "isotope": "27Al", "quadrupole_coupling_size_MHz": 2.94, "highest_NQR_line_MHz": 0.883}, "Al2": {"Vzz_1e21_V_per_m2": 0.49, "asymmetry": 0.76, "Vzz_axis": "at right angles to c", "isotope": "27Al", "quadrupole_coupling_size_MHz": 1.74, "highest_NQR_line_MHz": 0.479}}}, "structure": {"cell": {"a": 5.636, "c": 10.547}, "sites": [["Sr", "1a", 0, 0, 0], ["Ca", "2h", "1/3", "2/3", 0.3294], ["Ca", "2i", "2/3", "1/3", 0.1944], ["In", "1c", "1/3", "2/3", 0], ["Al", "2g", 0, 0, 0.2997], ["Al", "3k", 0.8289, 0.1711, 0.5]], "relaxed_in": "r²SCAN", "starting_structure": "a calculated one from the Open Quantum Materials Database"}, "ground_state": {"method": "r²SCAN", "program": "dft", "energy_above_hull_meV_per_atom": 30, "magnetic_order": "none"}, "notes_on_the_results": {"notes": ["At Al2, a coarser mesh of k-points changes the gradient by 9%.", "By Löwdin's projections, Al1's p orbital along the axis of Vzz holds 0.82 electrons, and the two across it 0.82 each on average; Al2's p orbital along the axis of Vzz holds 0.68 electrons, and the two across it 0.83 each on average. These counts move charge from anions to cations, so they compare only between sites with like neighbours, and to about 0.03 electron. In our tests an imbalance of under 0.2 electron followed the gradient poorly.", "At Sr, Ca1, Ca2 and In, a coarser mesh of k-points may change the gradient by up to a quarter, or by 0.04 × 10²¹ V/m² where it is small."]}, "run_times": {"this_property": ["r²SCAN single point with electric field gradients (11 atoms, 864 k-points): 10 s on 16 vCPUs (AMD EPYC).", "r²SCAN single point with electric field gradients (11 atoms, 405 k-points): 15 s on 4 vCPUs (AMD EPYC).", "r²SCAN single point (11 atoms, 405 k-points): 27 s on 4 vCPUs (AMD EPYC).", "Together these used 5.5 vCPU-minutes."]}}